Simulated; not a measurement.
{"formula": "SnP2N4", "space_group": "Cmm2", "property": "surface energy and band edges", "of": {"face": "(0 0 1)", "terminations": ["SnN2, with N at 0.56 Å beneath it as cut", "P, with 2 N at 0.83 Å and N at 1.37 Å beneath it as cut"]}, "method": {"name": "r²SCAN on a slab", "program": "dft"}, "notes": ["The cut breaks 5.8 P–N (1.66 Å) and 2.9 Sn–N (2.25 Å) bonds per nm², for the two new faces together.", "The slab's two sides differ, so its energy and stress are their means, and any pair of numbers is in the order of the terminations.", "The slab is bare and stoichiometric. A learned potential (PET-OMat) chose its cut.", "The values leave out spin–orbit coupling.", "The remaining notes are on the crystal's structure and ground state.", "The gap in r²SCAN is typically 20 to 30% too narrow, by our tests."], "caution": "Some of these results are doubtful; see the notes after them.", "values": {"mean_surface_energy_J_per_m2": null, "ionisation_energy_eV": null, "electron_affinity_eV": null}, "structure": {"cell": {"a": 11.743, "b": 11.845, "c": 8.249}, "sites": [["Sn", "4d", 0.1478, 0, 0], ["Sn", "4e", 0, 0.1492, 0.2921], ["Sn", "4e", 0, 0.349, 0.7813], ["P", "4c", 0.25, 0.25, 0.3981], ["P", "4c", 0.25, 0.25, 0.8948], ["P", "8f", 0.124, 0.3778, 0.1465], ["P", "8f", 0.1284, 0.1237, 0.6404], ["N", "4d", 0.1421, 0, 0.7278], ["N", "4d", 0.3571, 0, 0.2188], ["N", "4e", 0, 0.1443, 0.5646], ["N", "4e", 0, 0.3536, 0.0592], ["N", "8f", 0.1364, 0.2158, 0.7915], ["N", "8f", 0.1377, 0.2791, 0.2833], ["N", "8f", 0.2168, 0.1399, 0.4991], ["N", "8f", 0.2179, 0.3633, 0.9974]], "relaxed_in": "r²SCAN", "starting_structure": "a calculated one from the Open Quantum Materials Database", "slab": {"atoms": 126, "thickness_A": 24.7, "surface_cell": {"a": 8.34, "b": 8.34, "gamma": 90.5}}}, "ground_state": {"method": "r²SCAN", "program": "dft", "energy_above_hull_meV_per_atom": 0, "magnetic_order": "none"}, "notes_on_the_results": {"notes": ["As cut, the slab has an electric field inside, from a polar cut or from charge that passes between its sides, and it wasn't relaxed. Another termination of this face needn't have one. Such a field tilts a slab's levels, and makes its energy depend on its thickness. So its figures are unreliable, and none is given as a value."], "on_the_method": {"known_error": "None applies, since it gives no value."}}, "run_times": {"this_property": ["The learned potential PET-OMat, first guess at the structure, which DFT may not use (42 atoms): 15 s on 4 vCPUs (AMD EPYC).", "The learned potential PET-OMat, screening and relaxations of candidate slabs, 4 runs (at most 128 atoms): from 1.9 min (1 face) to 10 min (12 faces) on 16 vCPUs, summing to 18 min.", "r²SCAN single point, 23 runs: from 24 s (84 atoms, 4 k-points, cell with vacuum) to 4.9 min (126 atoms, 35 k-points, cell with vacuum) on 16 vCPUs, summing to 40 min.", "r²SCAN single point, 4 runs (42 atoms): from 35 s (3×3×3 k-mesh) to 48 s (30 k-points) on 4 vCPUs (Intel Xeon), summing to 2.6 min.", "r²SCAN relaxation in a fixed cell, 6 runs (cell with vacuum): from 21 s (84 atoms, 4 k-points, 6 steps) to 91 s (84 atoms, 4 k-points, 11 steps) on 16 vCPUs, summing to 5.5 min.", "r²SCAN single point with band energies, 3 runs (126 atoms, cell with vacuum): from 2.6 min (6 k-points, bands at 14 k-points) to 3.5 min (9 k-points, bands at 20 k-points) on 16 vCPUs, summing to 9.1 min.", "r²SCAN single point with band energies (42 atoms, 3×3×3 k-mesh, bands at 1 k-point): 61 s on 4 vCPUs (Intel Xeon).", "HSE06 single point with band energies, 2 runs (42 atoms, 3×3×3 k-mesh): 39 s (bands at 1 k-point) and 60 s (bands at 4 k-points) on 32 vCPUs.", "HSE06 single point, 3 runs (84 atoms, 4 k-points, cell with vacuum): 2.1 to 3.6 min each on 16 vCPUs, summing to 8.0 min.", "Together these used 23 vCPU-hours.", "These runs were for 7 cuts of its faces together."]}}